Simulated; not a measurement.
{"property": "adsorption energy", "adsorbate": "MeOH", "adsorbate_name": "methanol", "adsorbate_formula": "CH4O", "surface": "bare NiAl(110)", "series": ["Adsorption of water and the alcohols, ROH, on bare NiAl(110), changing the group R", "Adsorption of MeOH on bare silicides and aluminides, changing the compound"], "definition": "The energy of the slab with one adsorbate, less those of the relaxed clean slab and the free adsorbate, so that a negative one means binding. It has no zero-point, thermal or spin–orbit term.", "method": "Plane-wave PAW DFT, with a dipole correction and Gaussian smearing of 0.2 eV, extrapolated to none. r²SCAN+rVV10 relaxed the slabs at a cutoff of 570 eV with a shifted 2×2 mesh, and their energies are single points with a Γ-centred 3×3 mesh. rev-vdW-DF2, vdW-DF2 and RPBE each relaxed the lowest structure and its references again, with no search of its own (so a looser form may be lower in it) and with the slab scaled to its own lattice, at 510 eV (570 for vdW-DF2). The free adsorbate is in a box, at Γ with 0.01 eV of smearing. The DFT code's cutoffs are the middle of a smooth edge, and its single points have its search for lower electronic states. The slab's runs have no spin.", "slab": "The slab was cut from the bulk crystal, with 4 atomic layers. The lowest 2 are held at the bulk's places. Its cell has 32 Ni and 32 Al, and one adsorbate on one side, which is 1.08 per nm².", "search": "The learned potential PET-MAD with D3 and another learned potential proposed poses from 208 starts and 48 further moves. DFT took a few steps in 10 trials, and went on to relax 4. The search was for the whole molecule, and didn't look for its reactions, whose products may lie much lower. Starts were put in contact, so a barrier may lie between the gas and a structure here.", "known_errors": "Against 16 measured energies of NH₃ and small organic molecules on Cu, Ag, Au and Pt, r²SCAN+rVV10 failed our check. It missed them by 0.22 eV on average (31% of their mean), always binding too strongly, and changes between like cases by 0.22 eV (42%). The other methods' errors in the energies were 11% in rev-vdW-DF2, 34% in vdW-DF2 and 55% in RPBE (4 cases). Against the RPA on its own structures, on Cu, Ru, Mo and TiN, r²SCAN+rVV10 bound molecules more strongly by 0.42 eV on average (44%, in 38 cases), and atoms and radicals by 0.45 eV (12%, in 17). rev-vdW-DF2 did so by 21% and 13%. In 70 random cases, two searches that were at least as thorough as this one differed by over 0.05 eV in five (by up to 1.2 eV, or about 50%), and in a sixth only one of them found a minimum with the molecule whole. So a lower structure is missed in a few per cent or more. In 25 cases, 1.3 to 2 times the area moved the energy by 0.02 eV on average (1%), and 0.19 at most. On ten metallic faces two more held layers moved CO's and O's energies by 0.06 eV on average (2%), and by 0.13 at most.", "adsorption_energy_eV": {"r²SCAN+rVV10": -0.81, "rev-vdW-DF2": -0.72, "vdW-DF2": -0.54, "RPBE": -0.25}, "agreement": "The 4 functionals agree on the sign. They span 0.56 eV, or 69% of r²SCAN+rVV10's value.", "log10_of_the_desorption_rate_per_s": {"about": "Only an estimate, which takes the binding energy for the barrier. Its prefactor of 1e15 per second is assumed, and could be off by two or three powers of ten. Each 0.1 eV of error in the energy is about another, and r²SCAN+rVV10 mostly binds too strongly, so the true rate is probably higher, and may lie outside the range. A reaction may come first.", "150 °C": {"r²SCAN+rVV10": 5, "range_over_the_functionals": [5, 12]}, "300 °C": {"r²SCAN+rVV10": 8, "range_over_the_functionals": [8, 13]}}, "in_r²SCAN+rVV10": {"geometry": {"about": "A bond here is a distance within 0.4 Å of the sum of two covalent radii, or 0.3 Å with H.", "binding": "Its O is bonded to 1 Al of the surface.", "bonds_to_the_surface": {"adsorbate O (which had bonds to 1 C and 1 H) to surface Al": {"ang": [2.0], "bond_index_ICOBI": [0.32]}}, "height_of_its_lowest_O_over_the_outermost_Al_and_Ni_ang": 2.24, "its_most_changed_bonds_free_and_adsorbed_ang": {"C–O": [[1.42, 1.45]], "O–H": [[0.96, 0.972]], "C–H": [[1.095, 1.087], [1.095, 1.088], [1.088, 1.09]]}, "angles_free_and_adsorbed_deg": {"at its bonded O": [[108.1], [111.3]]}, "largest_move_in_the_slab_but_for_H_ang": {"Al": 0.15}, "shortest_distance_to_its_periodic_images_ang": 7.65}, "parts_of_the_energy_eV": {"straining_the_slab": 0.06, "straining_the_adsorbate": 0.04, "joining_the_two_in_those_shapes": -0.91}, "rVV10's_term_within_the_whole_eV": -0.19, "bader_charges_e": {"net_on_the_adsorbate's_atoms": -0.1, "at_its_closest_bonds_before_and_after": {"adsorbate O (which had bonds to 1 C and 1 H)": [-1.11, -1.28], "surface Al": [1.51, 1.83]}}, "dipole_of_the_free_adsorbate_debye": 1.6, "work_function_clean_and_covered_eV": [4.87, 3.83], "vibrations": {"about": "Harmonic and unscaled. The slab is fixed but for atoms bonded to the adsorbate (unless 6.5 or more times as heavy as their partner), so some modes are partly the slab's. The zero-point change is with all of it fixed. The adsorbed list has only modes with over 12% of their kinetic energy on the adsorbate. Modes against the surface are rough, and those under 100 cm⁻¹ aren't listed.", "free_per_cm": [3829, 3113, 3035, 2982, 1507, 1494, 1472, 1373, 1172, 1082, 1041, 301], "adsorbed_per_cm": [3615, 3153, 3125, 3032, 1487, 1480, 1452, 1330, 1166, 1078, 966, 496, 349, 212, 143, 130], "change_of_zero_point_energy_on_adsorption_eV": 0.05}, "structure": {"about": "In Å, from the slab's nearest atom, with z along the outward normal.", "cell_ang": [[11.43, 0.0, 0.0], [-5.715, 8.082, 0.0], [0.0, 0.0, 23.0]], "adsorbate": ["C 0.57 0.68 2.95", "O 0.01 -0.25 1.98", "H 0.15 1.65 2.71", "H 0.27 0.37 3.95", "H 1.66 0.72 2.86", "H 0.35 -1.15 2.13"], "nearest_atoms_of_the_slab": ["Al 0.00 0.00 0.00", "Ni 1.45 -2.04 -0.37", "Ni -1.43 -2.04 -0.37", "Ni 1.44 2.01 -0.37", "Al 2.88 -0.01 -0.19", "Ni -1.43 2.01 -0.36", "Al -2.86 -0.01 -0.17", "Al 0.01 -4.04 -0.15", "Al 0.01 4.02 -0.16", "Ni 4.29 2.01 -0.35"]}}, "as_the_other_functionals_relaxed_it": {"rev-vdW-DF2": {"lattice_longer_by_percent": 0.8, "bond_from_its_O_to_Al_ang": 2.03}, "vdW-DF2": {"lattice_longer_by_percent": 2.8, "bond_from_its_O_to_Al_ang": 2.09}, "RPBE": {"lattice_longer_by_percent": 2.1, "bond_from_its_O_to_Al_ang": 2.13}}, "orbital_levels_from_the_vacuum_eV": {"about": "An empty level within 1.2 eV of the vacuum is left out.", "r²SCAN+rVV10": {"free_adsorbate": {"highest_filled": -6.6}}}, "runs_below": "They are those on the slab with its adsorbate, and any that ran out of memory. The references' had like inputs, and are left out with their warnings. The first steps were stopped after six on purpose, which the DFT code can call a failure.", "run_times": ["relaxations with a learned potential, and not DFT (70 atoms): 26 s on one shared H100.", "search for poses with the learned potential PET-MAD-S 1.6.0 and D3 (70 atoms): 806 s on 16 vCPUs (AMD EPYC).", "r²SCAN+rVV10 first steps from several poses in the DFT code, 3 runs (70 atoms): 168 to 565 s each on 8 vCPUs (AMD EPYC).", "r²SCAN+rVV10 relaxation, 3 runs (70 atoms): 51 to 258 s each on 8 vCPUs (AMD EPYC).", "r²SCAN+rVV10 forces at displaced structures, for vibrations, in the DFT code (70 atoms): 1,587 s on 8 vCPUs (AMD EPYC).", "r²SCAN+rVV10 single point, 2 runs (70 atoms): 226 to 484 s each on 8 vCPUs (AMD EPYC).", "rev-vdW-DF2 relaxation (70 atoms): 86 s on 8 vCPUs (AMD EPYC).", "rev-vdW-DF2 single point (70 atoms): 89 s on 8 vCPUs (Intel Xeon).", "vdW-DF2 relaxation (70 atoms): 197 s on 8 vCPUs (AMD EPYC).", "vdW-DF2 single point (70 atoms): 88 s on 8 vCPUs (AMD EPYC).", "RPBE relaxation (70 atoms): 210 s on 8 vCPUs (AMD EPYC).", "RPBE single point (70 atoms): 77 s on 8 vCPUs (Intel Xeon)."]}